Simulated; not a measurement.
{"material": "amorphous SiO₂/largely crystalline HfO₂ with an oxide layer of 50% C and 50% Ta", "family": "dipole layers between amorphous silica and largely crystalline hafnia", "design": {"dopant": "Ta", "codopant": "C", "share": 50}, "added_cations_1e14_per_cm2": {"C": 3.63, "Ta": 3.63}, "method": "Learned potentials made this structure. NEP89 quenched the two films, and PET-MAD relaxed them, and then, with every mass set to 25 u, melted the middle of the stack at 5000 K, held it at 3200 K for 4.5 ps, cooled it to 1400 K in 9 ps and then to 100 K, and relaxed it. r²SCAN at 500 eV (PAW, Γ point, dipole correction) then relaxed it for up to 12 steps, towards 0.12 eV/Å. Atoms tagged 0 stayed where the potentials put them, and those tagged 2 moved as one body. The undoped stacks' and crystalline oxides' values were calculated beforehand in the DFT code, with the same PAW files. A threshold shift is the vacuum step of a blank, which is the same stack with a layer of HfO₂, less this stack's. In trials with C alone, no chain of bonds joined the silica to the hafnia in 12 of 16 cells. The shift of such a cell is that of two separate faces with the oxide between them, and not of a bonded gate stack. About half of the carbon was free CO₂.", "check_against_measurements": "This method missed its check: for six elements, differences between mean shifts were 0.32 V off, where 0.25 was allowed and predicting no change gives 0.44. That supports a large change's direction, and not its size. The other quantities are unchecked.", "limits": "There is no silicon channel, gate metal or fixed charge, and the layer was put at the interface by hand. The potentials have no explicit long-range electrostatics. PET-MAD's energies favour large dipoles more than r²SCAN's do, so it probably exaggerates differences between layers. The slab's free faces can set its gap. The melt's height is fixed by an assumed volume for each oxide, which the added thickness mostly repeats.", "note": "This is one small glass. Its step scatters from glass to glass by 0.6 to 1.2 V, depending on the layer, so only the mean of many is a prediction. A state's shares are as the DFT code divides it among the atoms, and another division would give other shares.", "zero_of_the_shifts": "The blank only adds HfO₂ to HfO₂, which should shift nothing, yet its vacuum step lies 0.26 ± 0.05 V from that of the stack with no layer, for an unknown cause. So the zero of these shifts is unsure by about that much, and those from the blank were mostly more negative than the measured ones.", "threshold_shift_of_all_cells_V": {"mean": -0.28, "standard_error": 0.088, "cells": 122, "mean_from_the_stack_with_no_layer": -0.017}, "r2SCAN": {"vacuum_step_hafnia_less_silica_eV": -1.47, "slab_gap_eV": 3.45, "highest_filled_state_shares": {"Si": 0.0, "O": 0.93, "Hf": 0.03, "Ta": 0.0, "C": 0.04}, "lowest_empty_state_shares": {"Si": 0.01, "O": 0.34, "Hf": 0.05, "Ta": 0.6, "C": 0.0}, "threshold_shift_V": -0.671, "largest_force_left_eV_per_angstrom": 0.081, "dopants": {"C": {"effective_coordination_number": 2.39, "oxygen_bond_angstrom": 1.217, "share_of_its_oxygens_on_Si": 0.0, "share_of_its_oxygens_on_Hf": 0.6}, "Ta": {"effective_coordination_number": 4.6, "oxygen_bond_angstrom": 1.913, "share_of_its_oxygens_on_Si": 0.31, "share_of_its_oxygens_on_Hf": 0.44}}, "Si_O_Si_bridges": 45, "oxygens_on_one_Si": 6, "O_O_bonds": 0}, "structure_from_the_learned_potentials": {"cell_angstrom": [10.5, 10.5, 30.0], "elements": "Si Si O O O Si O Si Si O O Si O O Si O O O O O O Si O O Si Si Si Si O O O Si O O O O Si O Si O O O O O Si O O O Si O O Si O Si O O Si O O O Si O Si O O O O O Si O Si O Hf O Hf O O O O O O O O O Hf Hf Hf Hf O O O O O O O Hf Hf Hf O O O O O Hf Hf O O O O Hf O Hf O O O Hf O Hf Hf O Hf O O Hf O O O O Hf Hf Hf O Hf O O O O O Hf O Hf O O O O Ta O Ta O C O O O O O O O Ta O C O O O O Ta O O C O C", "tags": "11010011101110000100101101000010011000100000001101111100010111110011101111111111112121212122211211222122222122221212212212121221212111212111122211111111111111111111111111", "positions_angstrom": [[9.813, 2.652, 12.366], [5.731, 7.555, 9.528], [6.332, 1.3, 5.175], [4.648, 5.041, 15.602], [5.314, 8.679, 8.382], [4.929, 1.329, 6.028], [4.42, 2.65, 10.728], [8.44, 4.623, 10.404], [0.534, 6.437, 10.448], [9.841, 3.925, 6.902], [7.353, 5.379, 11.411], [1.419, 4.787, 12.766], [0.362, 1.853, 11.437], [1.359, 10.039, 5.421], [8.41, 9.022, 7.369], [3.289, 8.158, 5.602], [5.456, 6.79, 6.398], [9.688, 5.615, 10.088], [3.045, 9.826, 7.614], [9.927, 9.384, 6.94], [4.486, 6.57, 9.988], [8.284, 3.799, 7.363], [2.275, 1.24, 9.732], [2.391, 3.893, 11.811], [10.483, 0.13, 6.067], [9.626, 9.304, 9.948], [7.74, 1.018, 5.949], [6.879, 6.454, 7.093], [4.402, 2.863, 6.109], [0.426, 1.409, 6.937], [10.395, 0.184, 9.542], [3.821, 6.833, 6.381], [3.861, 0.31, 5.338], [4.354, 3.497, 13.474], [8.922, 1.664, 13.294], [8.003, 7.577, 6.764], [0.567, 2.962, 7.328], [3.082, 6.84, 7.859], [0.707, 1.573, 9.884], [7.867, 2.301, 6.936], [8.279, 9.181, 8.961], [9.19, 0.723, 5.195], [6.716, 6.516, 8.712], [3.444, 5.372, 5.754], [4.472, 10.071, 8.388], [1.948, 3.514, 6.754], [8.224, 10.401, 15.132], [4.435, 10.487, 9.959], [2.856, 9.693, 5.984], [0.165, 8.005, 10.054], [8.819, 3.371, 11.342], [3.359, 5.826, 9.052], [6.342, 8.384, 10.793], [7.661, 0.787, 13.861], [8.104, 3.951, 8.955], [0.556, 2.949, 8.946], [3.469, 4.04, 6.704], [3.129, 9.158, 15.548], [7.447, 10.14, 6.731], [0.832, 6.114, 12.037], [3.633, 2.901, 12.164], [2.008, 8.481, 17.414], [4.043, 4.983, 14.122], [0.182, 3.787, 13.204], [3.98, 4.497, 8.209], [5.157, 0.792, 7.562], [1.878, 5.807, 9.747], [7.833, 4.807, 16.798], [3.615, 1.196, 10.613], [7.414, 4.981, 6.668], [7.41, 8.968, 11.9], [8.863, 9.43, 11.357], [7.755, 6.34, 20.663], [0.592, 7.584, 19.201], [7.678, 1.013, 20.782], [0.78, 10.011, 19.483], [2.39, 2.615, 21.06], [4.675, 4.854, 19.395], [7.285, 9.709, 19.978], [2.55, 7.936, 21.105], [0.187, 2.334, 19.051], [9.362, 7.658, 21.161], [2.411, 9.449, 24.817], [6.171, 2.434, 21.152], [2.409, 2.765, 23.291], [5.855, 3.186, 19.325], [5.908, 8.014, 23.297], [9.471, 9.002, 19.568], [4.159, 6.61, 22.811], [2.733, 8.606, 12.342], [9.411, 9.445, 24.822], [7.659, 9.132, 23.004], [2.408, 1.388, 24.764], [9.384, 5.057, 21.03], [4.064, 2.086, 19.642], [4.161, 0.099, 24.388], [2.582, 9.046, 19.369], [0.807, 6.656, 17.346], [2.41, 6.639, 24.766], [0.66, 9.132, 23.001], [0.662, 6.611, 22.81], [9.439, 10.469, 20.984], [0.659, 3.882, 22.998], [5.909, 2.765, 23.291], [7.66, 0.098, 24.39], [2.407, 4.197, 24.818], [7.658, 6.612, 22.81], [2.25, 5.282, 20.806], [4.158, 1.361, 22.807], [7.66, 5.348, 24.39], [0.662, 1.36, 22.805], [9.41, 2.764, 23.291], [6.523, 9.901, 17.389], [5.911, 4.193, 24.82], [5.914, 7.063, 17.458], [4.159, 5.349, 24.392], [7.661, 1.36, 22.807], [4.346, 5.656, 17.556], [0.66, 5.348, 24.389], [9.41, 6.635, 24.764], [0.549, 1.204, 20.596], [4.16, 3.883, 23.003], [5.908, 7.313, 20.856], [9.41, 8.014, 23.295], [2.64, 0.563, 20.466], [4.163, 9.135, 23.0], [9.41, 1.384, 24.76], [9.286, 2.474, 21.152], [2.411, 8.015, 23.294], [5.888, 8.611, 18.932], [0.66, 0.099, 24.387], [4.387, 9.778, 19.158], [3.896, 6.307, 20.725], [0.876, 9.605, 13.308], [5.909, 9.443, 24.825], [0.21, 4.724, 16.006], [9.41, 4.195, 24.818], [10.449, 5.192, 18.764], [9.274, 3.678, 19.436], [7.633, 1.975, 18.97], [0.526, 6.158, 20.652], [5.911, 1.383, 24.758], [7.66, 3.883, 23.001], [5.907, 6.634, 24.766], [9.483, 7.252, 16.682], [6.871, 5.99, 13.207], [1.347, 2.708, 15.947], [7.978, 0.407, 16.934], [7.654, 7.683, 12.83], [1.818, 9.104, 12.856], [3.221, 1.291, 12.224], [2.43, 5.213, 13.989], [5.666, 3.289, 17.237], [1.583, 7.495, 15.533], [7.271, 4.385, 14.152], [8.272, 2.311, 16.471], [6.581, 1.804, 14.582], [6.883, 3.339, 15.763], [7.174, 6.768, 15.039], [2.308, 8.436, 16.05], [6.956, 10.287, 12.775], [2.462, 5.535, 17.39], [7.999, 7.403, 18.909], [9.291, 10.041, 17.802], [7.738, 6.641, 16.78], [3.9, 7.283, 18.952], [4.997, 5.995, 13.208], [3.125, 1.767, 20.394], [7.315, 4.623, 19.626], [0.791, 3.711, 15.981]]}, "structure_after_r2SCAN": {"cell_angstrom": [10.5, 10.5, 30.0], "elements": "Si Si O O O Si O Si Si O O Si O O Si O O O O O O Si O O Si Si Si Si O O O Si O O O O Si O Si O O O O O Si O O O Si O O Si O Si O O Si O O O Si O Si O O O O O Si O Si O Hf O Hf O O O O O O O O O Hf Hf Hf Hf O O O O O O O Hf Hf Hf O O O O O Hf Hf O O O O Hf O Hf O O O Hf O Hf Hf O Hf O O Hf O O O O Hf Hf Hf O Hf O O O O O Hf O Hf O O O O Ta O Ta O C O O O O O O O Ta O C O O O O Ta O O C O C", "tags": "11010011101110000100101101000010011000100000001101111100010111110011101111111111112121212122211211222122222122221212212212121221212111212111122211111111111111111111111111", "positions_angstrom": [[9.824, 2.636, 12.355], [5.734, 7.555, 9.525], [6.332, 1.3, 5.175], [4.808, 4.787, 15.406], [5.314, 8.679, 8.382], [4.929, 1.329, 6.028], [4.357, 2.627, 10.533], [8.468, 4.638, 10.381], [0.546, 6.45, 10.434], [9.841, 3.925, 6.902], [7.364, 5.403, 11.334], [1.443, 4.765, 12.71], [0.35, 1.813, 11.418], [1.359, 10.039, 5.421], [8.41, 9.022, 7.369], [3.289, 8.158, 5.602], [5.456, 6.79, 6.398], [9.709, 5.63, 10.045], [3.045, 9.826, 7.614], [9.927, 9.384, 6.94], [4.488, 6.573, 9.986], [8.284, 3.799, 7.363], [2.232, 1.163, 9.676], [2.374, 3.907, 11.685], [10.483, 0.13, 6.067], [9.631, 9.304, 9.933], [7.74, 1.018, 5.949], [6.879, 6.454, 7.093], [4.402, 2.863, 6.109], [0.426, 1.409, 6.937], [10.354, 0.192, 9.496], [3.821, 6.833, 6.381], [3.861, 0.31, 5.338], [4.474, 3.539, 13.188], [8.913, 1.662, 13.281], [8.003, 7.577, 6.764], [0.567, 2.962, 7.328], [3.082, 6.84, 7.859], [0.683, 1.558, 9.859], [7.867, 2.301, 6.936], [8.279, 9.181, 8.961], [9.19, 0.723, 5.195], [6.716, 6.516, 8.712], [3.444, 5.372, 5.754], [4.472, 10.071, 8.388], [1.948, 3.514, 6.754], [8.057, 10.43, 15.124], [4.423, 10.444, 9.961], [2.856, 9.693, 5.984], [0.177, 8.017, 10.044], [8.864, 3.41, 11.341], [3.366, 5.827, 9.049], [6.366, 8.362, 10.791], [7.618, 0.798, 13.814], [8.104, 3.951, 8.955], [0.556, 2.949, 8.946], [3.469, 4.04, 6.704], [3.074, 8.758, 15.345], [7.447, 10.14, 6.731], [0.829, 6.103, 12.024], [3.634, 2.926, 11.977], [2.021, 8.093, 17.253], [4.132, 4.944, 13.95], [0.238, 3.747, 13.182], [3.98, 4.497, 8.209], [5.157, 0.792, 7.562], [1.887, 5.823, 9.738], [7.804, 4.686, 16.638], [3.576, 1.161, 10.543], [7.414, 4.981, 6.668], [7.442, 8.962, 11.884], [8.891, 9.444, 11.346], [7.711, 5.929, 20.54], [0.604, 7.198, 19.065], [7.61, 0.574, 20.65], [0.733, 9.63, 19.283], [2.306, 2.185, 20.926], [4.661, 4.476, 19.369], [7.152, 9.291, 19.919], [2.44, 7.492, 20.986], [0.094, 1.928, 18.885], [9.311, 7.251, 21.007], [2.353, 8.967, 24.682], [6.121, 2.016, 21.021], [2.351, 2.283, 23.157], [5.766, 2.795, 19.221], [5.85, 7.532, 23.162], [9.446, 8.593, 19.369], [4.101, 6.129, 22.676], [2.585, 8.84, 12.238], [9.352, 8.964, 24.687], [7.6, 8.651, 22.87], [2.35, 0.907, 24.629], [9.376, 4.66, 20.894], [3.981, 1.688, 19.503], [4.103, -0.382, 24.254], [2.515, 8.629, 19.221], [0.82, 6.272, 17.21], [2.351, 6.158, 24.632], [0.601, 8.651, 22.867], [0.604, 6.13, 22.676], [9.384, 10.044, 20.785], [0.601, 3.401, 22.864], [5.851, 2.284, 23.157], [7.602, -0.383, 24.255], [2.349, 3.716, 24.683], [7.599, 6.131, 22.676], [2.204, 4.848, 20.666], [4.1, 0.88, 22.673], [7.602, 4.867, 24.256], [0.604, 0.879, 22.671], [9.351, 2.283, 23.156], [6.447, 9.487, 17.278], [5.852, 3.712, 24.686], [5.846, 6.705, 17.365], [4.101, 4.867, 24.258], [7.602, 0.879, 22.672], [4.401, 5.214, 17.442], [0.602, 4.867, 24.254], [9.352, 6.154, 24.63], [0.479, 0.794, 20.425], [4.102, 3.401, 22.869], [5.864, 6.885, 20.771], [9.351, 7.533, 23.161], [2.58, 0.137, 20.342], [4.104, 8.654, 22.865], [9.351, 0.903, 24.625], [9.21, 2.049, 20.986], [2.352, 7.534, 23.16], [5.779, 8.226, 18.836], [0.602, -0.382, 24.253], [4.295, 9.409, 19.002], [3.839, 5.894, 20.609], [0.915, 9.823, 13.52], [5.851, 8.961, 24.691], [0.201, 4.371, 15.911], [9.352, 3.714, 24.684], [10.467, 4.812, 18.638], [9.27, 3.343, 19.3], [7.394, 1.43, 18.756], [0.524, 5.783, 20.534], [5.852, 0.901, 24.624], [7.602, 3.401, 22.867], [5.848, 6.152, 24.632], [9.51, 7.035, 16.715], [6.905, 6.001, 13.138], [1.542, 2.482, 15.742], [7.775, 0.223, 16.992], [7.746, 7.68, 12.802], [1.765, 9.329, 12.903], [3.221, 1.331, 12.147], [2.516, 5.135, 13.902], [5.505, 3.239, 17.178], [1.458, 7.162, 15.379], [7.307, 4.379, 14.039], [7.964, 2.192, 16.431], [6.476, 1.85, 14.367], [6.726, 3.308, 15.607], [7.171, 6.752, 14.972], [2.248, 8.062, 15.873], [6.955, 10.283, 12.718], [2.521, 5.178, 17.185], [7.928, 7.035, 18.807], [9.137, 9.803, 17.737], [7.724, 6.502, 16.699], [3.856, 6.89, 18.864], [5.024, 6.068, 13.138], [3.05, 1.342, 20.259], [7.307, 4.183, 19.489], [0.893, 3.424, 15.836]]}, "run_times": ["melt and quench of 2 cells with the learned potential PET-MAD, 64 runs (170 atoms): 2,721 to 7,234 s each on 4 vCPUs (AMD EPYC, Intel Xeon).", "r²SCAN relaxation, 125 runs (170 atoms): 143 to 1,451 s each on 16 vCPUs (AMD EPYC, Intel Xeon).", "HSE06 single point, 4 runs (170 atoms): 526 to 774 s each on 16 vCPUs (AMD EPYC, Intel Xeon)."]}